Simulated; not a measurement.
{"formula": "Mg2Rh5B3", "space_group": "P4/mbm", "property": "relaxed structure and formation energy", "method": {"name": "r²SCAN", "program": "dft", "known_error": "On alloys and other crystals with few anions or none in our tests, it missed measured formation enthalpies by 0.05 eV per atom and volumes by 1.5% on average. Its competing phases and elements may have used any of our builds. Put on one zero, their energies agreed within 0.13 meV per atom in nine of ten, but about one magnetic run in fifty ended in another state."}, "notes": ["A learned potential took the relaxation's first steps, and DFT finished it. No distortion of lower symmetry was looked for, except any that an order of spins or orbitals brings, so the crystal may be unstable against one.", "The hull is built from a list of measured and predicted phases of these elements, in the same method. Most of those were relaxed by a learned potential and then loosely by DFT, which in a few left the potential's cell as it was.", "In our tests the cohesive energies of 22 transition metals missed by 0.4 eV per atom on average, and a compound carries its elements' errors in proportion.", "The states at the Fermi level are averaged over about 0.1 eV.", "A label such as Rh1 counts that element's sites, in the structure's order.", "The formation energy is relative to hcp Mg, fcc Rh and α-rhombohedral B.", "Our list of phases has no other structure of this formula, so none was compared."], "structure": {"cell": {"a": 9.062, "c": 2.836}, "sites": [["Mg", "4g", 0.174, 0.674, 0], ["Rh", "2c", 0, 0.5, 0.5], ["Rh", "8j", 0.07, 0.2011, 0.5], ["B", "2a", 0, 0, 0], ["B", "4g", 0.3697, 0.8697, 0]], "relaxed_in": "r²SCAN", "before_relaxation": {"source": "a guess, made by putting other elements into another crystal's structure, and relaxing or resizing it with learned potentials", "space_group": "P4/mbm", "cell": {"a": 9.067, "c": 2.825}, "sites": [["Mg", "4g", 0.1739, 0.6739, 0], ["Rh", "2c", 0, 0.5, 0.5], ["Rh", "8j", 0.0696, 0.2004, 0.5], ["B", "2a", 0, 0, 0], ["B", "4g", 0.3697, 0.8697, 0]]}}, "values": {"formation_energy_eV_per_atom": -0.557, "energy_above_hull_meV_per_atom": 0, "cohesive_energy_eV_per_atom": 5.48, "band_gap_eV": 0.0, "states_at_fermi_level_per_eV_per_atom": 0.26, "unenhanced_sommerfeld_coefficient_mJ_per_K2_per_mol_of_atoms": 0.61, "density_g_per_cm3": 8.49, "volume_Å3_per_atom": 11.65, "magnetic_order": "none", "dimensions_of_bonding": 3, "is_polar": false, "nearest_neighbours_Å": {"Rh–B": 2.16, "Mg–B": 2.51}, "neighbours": {"Mg": "3 B (1 at 2.51 and 2 at 2.79 Å), 10 Rh (2 at 2.64, 4 at 2.73 and 4 at 2.86 Å) and 2 Mg at 2.84 Å", "Rh1": "4 B at 2.19 Å, 4 Mg at 2.64 Å and 6 Rh (4 at 2.78 and 2 at 2.84 Å)", "Rh2": "4 B (2 at 2.16 and 2 at 2.39 Å), 6 Rh at 2.73 to 2.93 Å and 4 Mg (2 at 2.73 and 2 at 2.86 Å)", "B1": "8 Rh at 2.39 Å [BRh₈ cube]", "B2": "6 Rh (4 at 2.16 and 2 at 2.19 Å) and 3 Mg (1 at 2.51 and 2 at 2.79 Å)"}, "lowest_mixture_of_other_formulas": [{"formula": "Mg3Rh5B2", "space_group": "P4/mbm", "share_of_atoms": 0.667, "formation_energy_eV_per_atom": -0.598, "structure_is_from": "the Materials Project"}, {"formula": "RhB", "space_group": "P6_3/mmc", "share_of_atoms": 0.333, "formation_energy_eV_per_atom": -0.435, "structure_is_from": "the Materials Project"}], "energy_above_that_mixture_meV_per_atom": -14}, "notes_on_the_results": {"notes": ["The relaxed crystal is itself among the listed phases, one built by analogy with a form of Mg₂Rh₅SiB₂.", "No lower state came from starting with parallel spins.", "Its electrons could fill whole bands, but these overlap the next by at least 1.51 eV."]}, "run_times": {"relaxation_and_ground_state": ["The learned potential PET-MAD, first guess at the structure, which DFT may not use (20 atoms): 10 s on 4 vCPUs (Intel Xeon).", "r²SCAN single point, 4 runs (20 atoms): from 22 s (144 k-points, light settings) to 45 s (144 k-points, spin-polarised, light settings) on 4 vCPUs (Intel Xeon), summing to 2.3 min.", "r²SCAN single point (20 atoms, 384 k-points): 13 s on 16 vCPUs (Intel Xeon).", "r²SCAN relaxation (20 atoms, 144 k-points, 5 steps): 19 s on 16 vCPUs (Intel Xeon).", "r²SCAN single point with band energies (20 atoms, 180 k-points, bands at 120 k-points): 33 s on 16 vCPUs (Intel Xeon).", "Together these used 27 vCPU-minutes."]}}